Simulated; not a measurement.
{"formula": "LiSrIrH6", "space_group": "F-43m", "property": "electric field gradients and quadrupole couplings", "method": {"name": "r²SCAN", "program": "dft", "known_error": "In our tests on 74 crystals, 83 quadrupole couplings of various elements lay typically 10% from the measured ones, and within 25% four times in five, though small ones can be far off."}, "notes": ["The gradients are for atoms at rest. Vzz is the tensor's principal value of largest size. A coupling is the size of eQVzz/h, for the isotope's tabulated quadrupole moment Q (Stone, IAEA, INDC(NDS)-0833, 2021).", "Spin–orbit coupling is left out, which can move the gradients at and beside Ir. In our tests it moved some heavy elements' by next to nothing, and Bi's in Bi₂Se₃ by over half.", "Our tests had no ²H.", "The remaining notes are on the crystal's structure and ground state.", "The gap in r²SCAN is typically 20 to 30% too narrow, by our tests.", "With spin–orbit coupling a gap in r²SCAN is usually too narrow, so it needn't be nearer the real one than the gap without."], "structure": {"cell": {"a": 7.313}, "sites": [["Li", "4a", 0, 0, 0], ["Sr", "4b", 0.5, 0.5, 0.5], ["Ir", "4c", 0.25, 0.25, 0.25], ["H", "24g", 0.0219, 0.25, 0.25]], "relaxed_in": "r²SCAN", "starting_structure": "a calculated one, made by putting other elements into a structure from the Materials Project or the Crystallography Open Database and relaxing it with the learned potential PET-OMat"}, "values": {"sites": {"Li": {"Vzz_1e21_V_per_m2": 0.0}, "Sr": {"Vzz_1e21_V_per_m2": 0.0}, "Ir": {"Vzz_1e21_V_per_m2": 0.0}, "H": {"Vzz_1e21_V_per_m2": 1.17, "asymmetry": 0.23, "Vzz_axis": "along ⟨100⟩ (towards a neighbouring Ir)", "isotope": "2H", "quadrupole_coupling_size_MHz": 0.081, "highest_NQR_line_MHz": 0.065}}}, "ground_state": {"method": "r²SCAN", "program": "dft", "energy_above_hull_meV_per_atom": 0, "magnetic_order": "none"}, "run_times": {"this_property": ["r²SCAN single point with electric field gradients (9 atoms, 7×7×7 k-mesh): 3 s on 4 vCPUs (AMD EPYC)."]}}